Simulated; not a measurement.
{"material": "A free film of β (C2/m) Ga2O3 with (100) faces, 6 layers of cations thick, in a 2×1 cell, at its crystal's own lattice, bare, doped with 1 × (1 Mg for Ga and 1 interstitial H) in the cell", "series": ["A free film of β (C2/m) Ga2O3 with (100) faces, 6 layers of cations thick, in a 2×1 cell, at its crystal's own lattice, bare, doped with 1 × (a dopant's neutral group) in the cell. What changes is the dopant."], "method": "Plane-wave PAW DFT in VASP 6.6.1, with static nuclei and a 600 eV cutoff, on a neutral periodic film of Ga23MgO36H with 14 Å of vacuum and a dipole correction. It was cut from the crystal's r²SCAN+rVV10 structure (indexed on a cell of 12.246, 3.042 and 5.813 Å at 90.0°, 103.8° and 90.0°), with a face of 6.084 × 5.813 Å at 90.0°. Energies are on a 3×3 k-mesh. Levels are on a 3×4 one with Γ, which can miss a band's edge, and so are HSE06's energies, as differences from r²SCAN+rVV10's. One-shot HSE06 is HSE06's energy and levels on r²SCAN+rVV10's orbitals, without self-consistency. There is no vibrational energy, substrate or electrode. The cell has 24 cation sites, 4 in each layer, so the dopants aren't dilute. At each depth the learned potential PET-MAD, with an electrostatic term of ours, searched their sites and surroundings, from the undoped film's r²SCAN+rVV10 structure. The dopants stay in the named layers of cations, or for an anion beside them, and anything that only balances their charge may lie about a layer further. The middle is only 2 layers under a face's, so it isn't the bulk. It is both central layers, which dopants may share, so the sign of the vacuum's step there can depend on which the search took. r²SCAN+rVV10 relaxed the lowest few, with every atom free and steps from PET-MAD, and the other functionals' values are single points on the lowest that keeps the phase, or failing that the lowest. For the solution energy the undoped film takes up 1 cation of rock-salt MgO and 0.5 H2O and gives off 1 cation of β-Ga2O3, with molecules as free ones at 0 K. By our own mark, a doped film keeps its phase if the bonds of the half of its cations that lie furthest from the dopants are, as vectors, within 0.16 Å of the undoped film's on average.", "known_errors": ["r²SCAN+rVV10's segregation energies, against 4 estimated from annealed surfaces (Y in ZrO2 and Al2O3, Ca in MgO and Mg in Al2O3): 143% off on average (our mark is 50%), and 3 are too large in size; 4 of 4 have the right sign. This missed our marks. Their trends across dopants, and the solution energies, are unchecked.", "The crystals' ionisation energies in HSE06, one-shot or self-consistent, against 9 from photoemission on oxides and GaN: 7% off on average (our mark is 10%), and 3 are too large in size; the changes between them are 71% off (mark 50%), and 24 of 27 go the right way. This missed our marks.", "A search with twice the effort, from another seed, found a lower form, by over 0.05 eV a cell, in 3 of 35 of the dopants' depths that keep their phase. The largest gain was 1.05 eV a cell, or 70% of their mean solution energy.", "In PBEsol, Quantum ESPRESSO's energies for each area differ from VASP's by 1.1% on average, in 82 of our bare films.", "On average over the 11 of our bare Ga2O3 films that had both, one-shot HSE06 differs from self-consistent HSE06 by 0.3% in the energy for each area, +0.09 eV (+1.2%) in the ionisation energy and +0.02 eV (+0.5%) in the gap.", "A dopant's own empty level may be further off. One-shot gaps are wider than self-consistent ones by 10% in TiO2, 32% in CeO2, and within 5% of them in our other compounds that had both.", "A doped film often has several nearly tied forms, and which is lowest can change the vacuum's step by 1 eV, or as much as its whole size."], "thickness_at_the_crystal's_density_nm": 1.78, "segregation_energy_eV_per_Mg": {"about": "The film's energy with the dopants there, over that with them in its middle.", "in the top layer": {"r²SCAN+rVV10": -0.455, "r²SCAN": -0.407, "PBEsol": -0.353, "LDA": -0.406, "one-shot HSE06": -0.463, "methods_agree_on_the_sign": "yes"}, "in the second layer": {"r²SCAN+rVV10": -0.028, "r²SCAN": -0.025, "PBEsol": -0.03, "LDA": -0.029, "one-shot HSE06": -0.029, "methods_agree_on_the_sign": "too close to tell"}}, "about_the_edges": "Against the vacuum beside each face. The film's own edges are its last filled and first empty levels, wherever in the film they lie.", "the_undoped_film's_own_edges_eV": {"r²SCAN+rVV10": {"top": {"ionisation_energy": 7.34, "electron_affinity": 4.44}, "bottom": {"ionisation_energy": 7.34, "electron_affinity": 4.44}, "gap": 2.9}, "one-shot HSE06": {"top": {"ionisation_energy": 8.18, "electron_affinity": 4.12}, "bottom": {"ionisation_energy": 8.18, "electron_affinity": 4.12}, "gap": 4.05}}, "about_the_sites": "Coordinations are Hoppe's effective ones, with their weighted bond lengths, and charges are Bader's.", "with_the_dopants": {"in the top layer": {"search": "PET-MAD relaxed 572 starts, of which 0 left the phase, and r²SCAN+rVV10 relaxed 1.", "r²SCAN+rVV10_change_in_the_bonds_far_from_them_A": 0.0, "that_change_in_each_layer_from_the_top_A": [0.25, 0.03, 0.01, 0.0, 0.0, 0.0], "solution_energy_eV_per_Mg": {"r²SCAN+rVV10": -0.55, "r²SCAN": -0.499, "PBEsol": -0.456, "LDA": -0.589, "one-shot HSE06": -0.482, "methods_agree_on_the_sign": "yes"}, "change_from_the_undoped_film_in_the_top's_vacuum_over_the_bottom's_eV": {"r²SCAN+rVV10": -1.1, "r²SCAN": -1.1, "PBEsol": -1.13, "LDA": -1.15}, "the_film's_own_edges_eV": {"r²SCAN+rVV10": {"top": {"ionisation_energy": 6.16, "electron_affinity": 3.29}, "bottom": {"ionisation_energy": 7.26, "electron_affinity": 4.38}, "gap": 2.87}, "one-shot HSE06": {"top": {"ionisation_energy": 7.03, "electron_affinity": 2.97}, "bottom": {"ionisation_energy": 8.12, "electron_affinity": 4.07}, "gap": 4.05}}, "r²SCAN+rVV10_sites": [{"what": "Mg", "depth_under_the_top_layer_A": -0.41, "coordination": 4.9, "bond_A": 2.041, "bader_charge_e": 1.7}, {"what": "H", "depth_under_the_top_layer_A": -1.67, "distances_to_those_before_A": [2.75]}]}, "in the second layer": {"search": "PET-MAD relaxed 572 starts, of which 0 left the phase, and r²SCAN+rVV10 relaxed 3. The others ended +0.23 and +0.24 eV from this one.", "r²SCAN+rVV10_change_in_the_bonds_far_from_them_A": 0.01, "that_change_in_each_layer_from_the_top_A": [0.03, 0.14, 0.06, 0.02, 0.01, 0.0], "solution_energy_eV_per_Mg": {"r²SCAN+rVV10": -0.122, "r²SCAN": -0.117, "PBEsol": -0.133, "LDA": -0.212, "one-shot HSE06": -0.047, "methods_agree_on_the_sign": "yes"}, "change_from_the_undoped_film_in_the_top's_vacuum_over_the_bottom's_eV": {"r²SCAN+rVV10": 0.1, "r²SCAN": 0.1, "PBEsol": 0.1, "LDA": 0.12}, "the_film's_own_edges_eV": {"r²SCAN+rVV10": {"top": {"ionisation_energy": 7.2, "electron_affinity": 4.5}, "bottom": {"ionisation_energy": 7.09, "electron_affinity": 4.4}, "gap": 2.7}, "one-shot HSE06": {"top": {"ionisation_energy": 8.04, "electron_affinity": 4.19}, "bottom": {"ionisation_energy": 7.94, "electron_affinity": 4.08}, "gap": 3.86}}, "r²SCAN+rVV10_sites": [{"what": "Mg", "depth_under_the_top_layer_A": 3.4, "coordination": 5.8, "bond_A": 2.069, "bader_charge_e": 1.69}, {"what": "H", "depth_under_the_top_layer_A": 4.38, "distances_to_those_before_A": [2.84]}]}, "in the middle": {"search": "PET-MAD relaxed 572 starts, of which 0 left the phase, and r²SCAN+rVV10 relaxed 2. The others ended +0.29 eV from this one.", "r²SCAN+rVV10_change_in_the_bonds_far_from_them_A": 0.01, "that_change_in_each_layer_from_the_top_A": [0.0, 0.01, 0.03, 0.14, 0.06, 0.02], "solution_energy_eV_per_Mg": {"r²SCAN+rVV10": -0.094, "r²SCAN": -0.092, "PBEsol": -0.103, "LDA": -0.183, "one-shot HSE06": -0.018, "methods_agree_on_the_sign": "too close to tell"}, "change_from_the_undoped_film_in_the_top's_vacuum_over_the_bottom's_eV": {"r²SCAN+rVV10": 0.17, "r²SCAN": 0.17, "PBEsol": 0.17, "LDA": 0.18}, "the_film's_own_edges_eV": {"r²SCAN+rVV10": {"top": {"ionisation_energy": 7.28, "electron_affinity": 4.54}, "bottom": {"ionisation_energy": 7.1, "electron_affinity": 4.36}, "gap": 2.74}, "one-shot HSE06": {"top": {"ionisation_energy": 8.14, "electron_affinity": 4.23}, "bottom": {"ionisation_energy": 7.96, "electron_affinity": 4.05}, "gap": 3.91}}, "r²SCAN+rVV10_sites": [{"what": "Mg", "depth_under_the_top_layer_A": 9.35, "coordination": 5.8, "bond_A": 2.063, "bader_charge_e": 1.69}, {"what": "H", "depth_under_the_top_layer_A": 10.27, "distances_to_those_before_A": [2.86]}]}}, "r²SCAN+rVV10_structure_with_the_dopants_in_the_top_layer": {"cell_A": [[6.084, 0.0, 0.0], [0.0, 5.813, 0.0], [0.0, 0.0, 31.0]], "fractional_positions": {"H": "0.2593 0.8077 0.7750", "O": "0.2187 0.7641 0.7461; 0.7229 0.6935 0.7425; 0.7578 0.2403 0.7409; 0.2695 0.2918 0.7405; 0.9932 0.9821 0.6765; 0.4943 0.9847 0.6763; 0.0027 0.4969 0.6708; 0.5034 0.4950 0.6696; 0.2487 0.2111 0.6102; 0.7494 0.2113 0.6091; 0.7493 0.7680 0.6072; 0.2502 0.7684 0.6071; 0.9999 0.9682 0.5481; 0.4995 0.9687 0.5481; 0.9996 0.5208 0.5461; 0.4996 0.5211 0.5459; 0.2497 0.2384 0.4838; 0.7500 0.2383 0.4838; 0.7500 0.7503 0.4803; 0.2498 0.7503 0.4803; 0.5000 0.4678 0.4181; 0.0000 0.4678 0.4180; 0.5001 0.0208 0.4161; 0.0001 0.0208 0.4161; 0.2502 0.2199 0.3570; 0.7502 0.2199 0.3570; 0.7503 0.7772 0.3553; 0.2503 0.7772 0.3553; 0.5004 0.4931 0.2949; 0.0004 0.4931 0.2949; 0.5005 0.9994 0.2878; 0.0005 0.9994 0.2878; 0.7505 0.7127 0.2256; 0.2505 0.7127 0.2256; 0.7505 0.2810 0.2250; 0.2505 0.2810 0.2250", "Mg": "0.9967 0.4883 0.7343", "Ga": "0.5311 0.4502 0.7294; 0.7423 0.9649 0.7116; 0.2432 0.0230 0.7087; 0.2486 0.4921 0.6372; 0.7577 0.4890 0.6368; 0.9985 0.0037 0.6134; 0.4993 0.0049 0.6132; 0.7495 0.7311 0.5426; 0.2496 0.7310 0.5425; 0.9998 0.2443 0.5174; 0.4999 0.2446 0.5173; 0.4999 0.7446 0.4467; 0.9999 0.7446 0.4467; 0.2500 0.2575 0.4217; 0.7501 0.2575 0.4217; 0.5003 0.9841 0.3507; 0.0003 0.9841 0.3507; 0.2504 0.4990 0.3279; 0.7504 0.4990 0.3279; 0.2505 0.9976 0.2535; 0.7505 0.9976 0.2535; 0.5005 0.4965 0.2338; 0.0005 0.4965 0.2338"}}, "run_times": ["a crystal's r²SCAN+rVV10 relaxation in VASP, with steps from PET-MAD (10 atoms): 616 s on 16 vCPUs (AMD EPYC).", "a search of the faces with the learned potential PET-MAD, 4 runs (30 to 60 atoms): 108 to 244 s each on 16 vCPUs (AMD EPYC).", "a film's r²SCAN+rVV10 relaxation in VASP, with steps from PET-MAD (30 atoms): 714 s on 16 vCPUs (Intel Xeon).", "a film's r²SCAN+rVV10 relaxation in VASP, with steps from PET-MAD, 7 runs (60 to 61 atoms): 774 to 2,240 s each on 32 vCPUs (AMD EPYC, Intel Xeon).", "a search of the dopants' sites with the learned potential PET-MAD, 12 runs (61 atoms): 88 to 190 s each on 32 vCPUs (AMD EPYC, Intel Xeon).", "a film's single points in VASP, in r²SCAN+rVV10, r²SCAN, PBEsol and the LDA, with Bader's charges by critic2, 4 runs (60 to 61 atoms): 993 to 1,511 s each on 32 vCPUs (AMD EPYC).", "a film's one-shot HSE06 single point in VASP, after one in r²SCAN+rVV10, 4 runs (60 to 61 atoms): 1,490 to 2,322 s each on 32 vCPUs (AMD EPYC).", "a crystal's single points in VASP, in r²SCAN+rVV10, r²SCAN, PBEsol and the LDA, with Bader's charges by critic2, 2 runs (10 to 20 atoms): 281 to 349 s each on 16 vCPUs (AMD EPYC, Intel Xeon).", "a crystal's one-shot HSE06 single point in VASP, after one in r²SCAN+rVV10, 2 runs (10 to 20 atoms): 464 to 770 s each on 16 vCPUs (AMD EPYC).", "a crystal's r²SCAN+rVV10 relaxation in VASP, with steps from PET-MAD (2 atoms): 247 s on 8 vCPUs (AMD EPYC).", "a crystal's single points in VASP, in r²SCAN+rVV10, r²SCAN, PBEsol and the LDA, with Bader's charges by critic2 (2 atoms): 237 s on 8 vCPUs (AMD EPYC).", "a crystal's one-shot HSE06 single point in VASP, after one in r²SCAN+rVV10 (2 atoms): 136 s on 8 vCPUs (AMD EPYC).", "a molecule's r²SCAN+rVV10 relaxation in VASP, and its single points in the other functionals (3 atoms): 457 s on 16 vCPUs (AMD EPYC)."]}